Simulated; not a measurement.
{"fragment": "SiH3", "formula": "SiH3", "covered_by": "Cl*, 10 in the cell, or 9.0 a nm²", "face": "CoSi₂(111)", "about": "Part of a network of reactions for the thermal atomic layer deposition of CoSi2 on itself. The slab was cut from the crystal at rev-vdW-DF2's lattice (a = 5.349 Å), and is 10.7 Å thick, with its lowest 50% of atoms held and Si outermost. In rev-vdW-DF2 it had the lowest surface energy of 18 endings of 9 low-index faces that aren't polar, each in its smallest cell, at chemical potentials midway between those of the film's equilibria with its two neighbouring solids. In rev-vdW-DF2's tests of this slab with Cl, CO and an adatom, a finer k-mesh than the energies' moved an energy of adsorption by up to 0.02 eV (1.6%), a wider cell (where the site was the same) by 0.01 eV (1.2%), and more held layers by 0.09 eV (7.5%), where the percentages are of those energies' mean size.", "method": "Plane-wave PAW DFT in our DFT code. rev-vdW-DF2 made the structures and vibrations, from starts that learned potentials proposed, and r²SCAN+rVV10, optB88-vdW and RPBE are single points on those structures. optB88-vdW is close kin to rev-vdW-DF2, so their agreement shows little. RPBE has no dispersion, so it binds large fragments too weakly, to the slab and to each other. A star marks what is adsorbed. Energies are electronic, with no zero-point energy unless they say so. PET-MAD ran with D3 dispersion. The slab is Co36Si72, with its lowest 54 atoms held, in a cell of 1.12 nm² by 27.5 Å, with a dipole correction. Its k-mesh is 2×2 shifted for structures and 3×3 shifted for energies, which are extrapolated from a Gaussian smearing of 0.2 eV. Each energy had a search for lower electronic states. rev-vdW-DF2's also tested for a magnet, and the other methods have spin only where it found one. In a bond or a structure the slab's atoms are marked (s) and the layer's (l), and z is from the slab's highest atom under the layer alone. Atoms count as bonded within 1.22 times the sum of their covalent radii plus 0.1 Å, and hollows of different stacking aren't told apart. Wavenumbers are with the slab held still, so by the reduced mass the stretch of a bond to one of its atoms is too low, by up to about half where that atom is much the lighter. The layer is held still too, so the stretch of a heavy atom's bond to one of its light atoms can be several times too low. The layer's copies are spectators, and whatever the equation names is added to them. Every structure has that same count, which stay whole on the slab but are arranged anew, and its energy is taken against the layer alone, as its own search arranged it, which needn't be the lowest way. What is added can squeeze the spectators into the rest of a small cell, which can cost more than on a wide face at this coverage. Only a metal atom that is added, bare or in a complex, may bond to spectators, and not if one of its ligands is their like. Any other bond to one counts as another species, and so as another step. Whether such a layer would form, or last at a process's temperature, isn't tested here.", "the_layer_alone_in_rev-vdW-DF2": {"copies_by_their_bonds": {"Cl to 1 Si": 9, "Cl to 1 Co and 1 Si": 1}, "it_rebuilds_the_face": "It moves atoms of the slab by up to about 1.5 Å."}, "known_errors": ["Against 9 binding energies of H, O and small molecules on Ru, Rh and Ir, derived from measurements, the mean absolute error was 0.33 eV (29% of the mean size) in rev-vdW-DF2, 0.49 (43%) in r²SCAN+rVV10, 0.33 (29%) in optB88-vdW and 0.29 (25%) in RPBE. In rev-vdW-DF2, all of them were too strong. RPBE's error is mostly that of NH₃ and two alkanes, which it binds too weakly or not at all. In rev-vdW-DF2, 7 differences between them of over 0.2 eV (0.61 on average) were 25% off, and 100% had the right sign. So rev-vdW-DF2 missed our pass mark (0.2 eV and 25%, with differences under 50% off and 85% right in sign). Trends between faces are barely tested. No measured case had a halogen, a precursor or a large ligand, or was on Mo or a compound.", "That check is of clean faces. Among spectators only two values were checked, water's binding among O on Ru and CO's barrier to burning among O on Rh (with 0.44 of a layer, against the measured 0.5), and the mean absolute error was 0.18 eV (20% of the mean size) in rev-vdW-DF2, 0.33 (37%) in r²SCAN+rVV10, 0.18 (21%) in optB88-vdW and 0.27 (30%) in RPBE. These are too few for a pass.", "A lower arrangement may exist. A fragment that is no step's reactant has seldom had such a start.", "Of 161 random states and tops on covered faces, a search twice as long from another seed found one lower by over 0.1 eV for 29 (18%), by 1.12 eV at most, and only a higher one for 25. It found one for 1 of the 2 that had none.", "In 14 random cases with no spin in the narrower cells, VASP's r²SCAN+rVV10 gave the saddles' heights over their two ends within 0.008 eV of this program's on average (1.0% of their mean size), and 0.04 eV at worst."], "search": "The learned potential PET-MAD relaxed 121 starts, and then 64 changes to the lowest. Some were set aside, as it bonded to a spectator (29 starts); a spectator rose out of contact with the slab (13 starts); one of the slab's atoms left its site (4 starts). Another learned potential relaxed the lowest again. DFT relaxed 5 of the proposed structures.", "reaction": "SiH4(g) → SiH3* + 0.5 H2(g)", "its_energy_eV": {"covered": {"rev-vdW-DF2": 0.46, "r²SCAN+rVV10": 0.11, "optB88-vdW": 0.67, "RPBE": 1.84, "range": "1.73 eV, 225% of their mean size (0.56 eV without RPBE)", "signs": "agree"}, "clean": {"rev-vdW-DF2": -0.88, "r²SCAN+rVV10": -1.02, "optB88-vdW": -0.81, "RPBE": -0.46}}, "rise_from_the_clean_face_eV": {"rev-vdW-DF2": 1.34, "r²SCAN+rVV10": 1.12, "optB88-vdW": 1.48, "RPBE": 2.3, "range": "1.18 eV, 76% of their mean size (0.36 eV without RPBE)", "signs": "agree"}, "in_rev-vdW-DF2": {"bonded": "Si to 1 Co and 3 Si", "bonded_on_the_clean_face": "Si to 1 Co and 3 Si", "bonds_to_the_slab_Å": {"Si1–Co(s)": [2.38], "Si1–Si(s)": [2.92, 2.92, 2.92]}, "own_bonds_Å": {"Si1–H2": 1.5, "Si1–H3": 1.5, "Si1–H4": 1.5}, "bader_charge_e": 0.11, "bader_charges_e": {"Si1": 2.02, "H2": -0.64, "H3": -0.64, "H4": -0.64}, "work_function_eV": {"the_layer_alone": 5.88, "with_it": 5.35}, "wavenumbers_cm-1": "166 166 244 484 538 539 871 938 938 2106 2115 2117", "to_the_nearest_spectators_Å": ["Si1–Cl(l) 3.24", "Si1–Cl(l) 3.24", "Si1–Cl(l) 3.24"], "structure_Å": "Si1 0.00 0.00 1.38; H2 -1.35 0.32 1.94; H3 0.40 -1.33 1.94; H4 0.96 1.01 1.94; Co(s) 0.00 0.00 -1.01; Si(s) 1.84 -1.13 -0.59; Si(s) 0.06 2.15 -0.59; Si(s) -1.89 -1.02 -0.60; Cl(l) -2.22 -2.34 1.07; Cl(l) 3.14 -0.75 1.07; Cl(l) -0.92 3.09 1.07"}, "run_times": ["a search for a fragment's layers with the learned potential PET-MAD (126 atoms): 2,509 s on 16 vCPUs (AMD EPYC).", "anneals by molecular dynamics, and relaxations with a learned potential, and not DFT (118 atoms): 99 s on one shared H100.", "relaxations with a learned potential, and not DFT, 2 runs (118 to 122 atoms): 1 to 2 s each on one shared H100.", "rev-vdW-DF2 relaxation of a slab in our DFT code, 10 runs (118 to 122 atoms): 76 to 382 s each on 16 vCPUs (AMD EPYC, Intel Xeon).", "rev-vdW-DF2 single point on a slab in our DFT code, with a search for lower electronic states, 3 runs (118 to 122 atoms): 29 to 794 s each on 16 vCPUs (AMD EPYC, Intel Xeon).", "a search for a fragment's poses with the learned potential PET-MAD (112 atoms): 201 s on 16 vCPUs (AMD EPYC).", "a search for a fragment's poses among spectators with the learned potential PET-MAD (122 atoms): 671 s on 16 vCPUs (Intel Xeon).", "r²SCAN+rVV10 single point on a slab in our DFT code, with a search for lower electronic states, 2 runs (118 to 122 atoms): 173 to 257 s each on 16 vCPUs (AMD EPYC, Intel Xeon).", "optB88-vdW single point on a slab in our DFT code, with a search for lower electronic states, 2 runs (118 to 122 atoms): 79 to 80 s each on 16 vCPUs (AMD EPYC, Intel Xeon).", "RPBE single point on a slab in our DFT code, with a search for lower electronic states, 2 runs (118 to 122 atoms): 56 to 58 s each on 16 vCPUs (AMD EPYC, Intel Xeon).", "rev-vdW-DF2 force constants of an adsorbate by finite differences in our DFT code (122 atoms): 460 s on 16 vCPUs (Intel Xeon)."]}